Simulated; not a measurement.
{"material": "amorphous SiO₂/largely crystalline HfO₂ with an oxide layer of Cs, at 3.6×10¹⁴ cations/cm²", "family": "thinner and thicker dipole layers between amorphous silica and largely crystalline hafnia", "design": {"dopant": "Cs", "codopant": null, "share": 50, "cations": 4}, "added_cations_1e14_per_cm2": {"Cs": 3.63}, "method": "Learned potentials made this structure. NEP89 quenched the two films, and PET-MAD relaxed them, and then, with every mass set to 25 u, melted the middle of the stack at 5000 K, held it at 3200 K for 4.5 ps, cooled it to 1400 K in 9 ps and then to 100 K, and relaxed it. r²SCAN at 500 eV (PAW, Γ point, dipole correction) then relaxed it for up to 12 steps, towards 0.12 eV/Å. Atoms tagged 0 stayed where the potentials put them, and those tagged 2 moved as one body. The undoped stacks' and crystalline oxides' values were calculated beforehand in the DFT code, with the same PAW files. A threshold shift is the vacuum step of a blank, which is the same stack with a layer of HfO₂, less this stack's. The blank's layer has as many cations as this one. What HSE06 adds to the blank is taken from a blank with eight. No cell was tested for whether bonds still join the silica to the hafnia.", "check_against_measurements": "At this dose the method failed its check. With La, Al and Y, mean shifts from the blank were 0.165 V off, where predicting no shift gives 0.166, though the three came out in the measured order. From the stack with no layer, which wasn't the check's zero, they were 0.05 V off. The measured values were interpolated or scaled from other doses, and the other elements and quantities are unchecked at this one. No measured shift was compared for Cs.", "limits": "There is no silicon channel, gate metal or fixed charge, and the layer was put at the interface by hand. The potentials have no explicit long-range electrostatics. PET-MAD's energies favour large dipoles more than r²SCAN's do, so it probably exaggerates differences between layers. The slab's free faces can set its gap. The melt's height is fixed by an assumed volume for each oxide, which the added thickness mostly repeats.", "note": "This is one small glass. Its step scatters from glass to glass by 0.6 to 1.2 V, depending on the layer, so only the mean of many is a prediction. A state's shares are as the DFT code divides it among the atoms, and another division would give other shares.", "zero_of_the_shifts": "The blank only adds HfO₂ to HfO₂, which should shift nothing, yet its vacuum step lies 0.21 ± 0.05 V from that of the stack with no layer, for an unknown cause. So the zero of these shifts is unsure by about that much, and those from the blank were mostly more negative than the measured ones.", "threshold_shift_of_all_cells_V": {"mean": -1.535, "standard_error": 0.116, "cells": 126, "mean_from_the_stack_with_no_layer": -1.317}, "r2SCAN": {"vacuum_step_hafnia_less_silica_eV": -0.897, "slab_gap_eV": 4.06, "highest_filled_state_shares": {"O": 0.93, "Si": 0.05, "Hf": 0.0, "Cs": 0.02}, "lowest_empty_state_shares": {"O": 0.39, "Si": 0.0, "Hf": 0.61, "Cs": 0.0}, "threshold_shift_V": -0.635, "largest_force_left_eV_per_angstrom": 0.188, "dopants": {"Cs": {"effective_coordination_number": 5.44, "oxygen_bond_angstrom": 3.153, "share_of_its_oxygens_on_Si": 0.35, "share_of_its_oxygens_on_Hf": 0.8}}, "Si_O_Si_bridges": 46, "oxygens_on_one_Si": 4, "O_O_bonds": 0}, "structure_from_the_learned_potentials": {"cell_angstrom": [10.5, 10.5, 29.0], "elements": "O O O O O O Si O Si Si Si O O O O O Si Si Si O O O O O O Si Si Si O O O Si O O O O Si O O O O Si O O O O Si Si O O Si Si O O Si O O O O O Si Si Si Si O O O Si O O O Si O O Hf O O Hf Hf Hf O O O Hf O O O O Hf O O O Hf O O Hf O O O O Hf O Hf O O Hf O O O O O O Hf Hf Hf O Hf Hf O O O Hf Hf O Hf O O O Hf O Hf O O O O O O O O Hf Hf O O Hf Cs Cs O Cs Cs O", "tags": "010001100100101110101101100111011110100001101111011100001100000110101010222211121121122122122121222111221222211122111111122211121211212121222211111111", "positions_angstrom": [[2.609, 7.785, 8.461], [7.353, 4.885, 11.419], [5.663, 5.964, 8.678], [4.306, 8.141, 6.513], [8.296, 1.01, 6.349], [8.176, 7.439, 12.445], [8.166, 0.421, 11.133], [8.242, 5.737, 7.673], [5.286, 4.387, 8.612], [10.107, 4.176, 11.898], [10.488, 8.053, 6.627], [6.395, 3.799, 7.602], [3.514, 3.116, 11.941], [2.153, 3.563, 5.893], [5.275, 3.695, 10.059], [1.305, 9.725, 9.614], [2.446, 4.327, 11.691], [8.825, 5.439, 6.186], [1.301, 8.134, 9.317], [3.838, 4.085, 7.95], [4.914, 1.161, 10.515], [2.991, 5.781, 12.089], [0.274, 1.742, 6.182], [7.802, 2.008, 10.997], [4.513, 8.569, 14.715], [6.728, 1.001, 6.68], [0.624, 3.317, 6.427], [4.529, 9.047, 13.146], [7.865, 6.911, 9.917], [9.77, 0.302, 10.873], [6.477, 1.127, 8.307], [5.77, 0.244, 9.448], [1.074, 3.97, 12.561], [7.074, 10.128, 10.225], [6.014, 2.919, 12.431], [6.797, 8.0, 7.697], [0.88, 3.318, 9.498], [1.538, 8.068, 6.109], [9.853, 0.628, 8.377], [2.889, 5.972, 6.437], [6.051, 10.086, 6.256], [2.203, 7.275, 12.188], [1.292, 1.766, 9.71], [4.785, 4.361, 5.533], [4.66, 0.16, 13.435], [2.017, 4.281, 10.128], [4.896, 2.635, 11.223], [0.318, 0.472, 9.647], [9.567, 6.902, 5.889], [10.053, 3.497, 10.422], [7.44, 8.748, 13.057], [8.258, 6.272, 11.341], [9.976, 4.324, 5.857], [4.895, 9.647, 8.577], [7.15, 6.618, 8.49], [6.222, 2.207, 5.696], [1.351, 7.39, 13.485], [1.382, 7.402, 10.745], [7.487, 4.775, 5.424], [0.604, 3.731, 7.981], [3.409, 4.463, 6.416], [5.507, 8.925, 7.259], [6.265, 3.812, 5.982], [7.511, 3.331, 11.901], [3.367, 8.467, 12.182], [0.049, 7.833, 8.278], [8.91, 3.453, 12.8], [2.859, 7.511, 6.877], [9.76, 5.722, 11.627], [9.984, 9.557, 6.278], [8.054, 10.205, 12.585], [9.77, 0.587, 6.77], [8.817, 3.628, 21.562], [1.824, 8.879, 21.569], [7.067, 10.292, 22.048], [3.567, 1.233, 23.576], [8.875, 4.602, 17.852], [7.006, 0.532, 17.989], [1.806, 9.033, 19.419], [5.319, 2.38, 23.15], [8.228, 1.934, 18.461], [3.769, 1.104, 16.095], [3.572, 8.924, 23.528], [9.072, 3.367, 19.481], [7.085, 6.401, 16.223], [1.82, 6.157, 21.76], [7.07, 6.483, 23.572], [2.027, 10.097, 17.784], [7.069, 5.042, 22.046], [1.82, 3.629, 21.565], [7.039, 4.441, 19.867], [5.322, 3.626, 21.563], [3.568, 10.292, 22.051], [5.94, 8.56, 12.501], [8.819, 8.876, 21.566], [8.344, 7.874, 16.303], [0.07, 6.483, 23.574], [5.317, 0.905, 21.762], [7.069, 1.234, 23.572], [5.158, 9.732, 17.609], [1.768, 3.874, 19.351], [0.321, 2.518, 19.25], [8.818, 2.38, 23.147], [3.57, 3.674, 23.522], [1.428, 4.915, 17.687], [1.821, 7.628, 23.152], [1.819, 0.906, 21.761], [0.068, 1.234, 23.574], [3.571, 6.481, 23.572], [6.74, 0.875, 16.023], [5.485, 4.364, 17.676], [3.189, 2.621, 18.659], [0.069, 10.293, 22.05], [3.569, 5.042, 22.046], [8.998, 8.862, 19.42], [3.313, 7.758, 19.147], [5.052, 8.612, 19.427], [3.594, 0.781, 18.075], [10.5, 5.011, 19.94], [5.482, 1.595, 18.831], [10.096, 7.039, 16.25], [5.32, 7.629, 23.148], [1.819, 2.379, 23.15], [0.068, 8.925, 23.525], [6.977, 5.627, 18.065], [3.585, 10.23, 19.939], [5.978, 7.01, 19.014], [8.819, 0.904, 21.76], [10.338, 6.054, 18.012], [5.317, 8.877, 21.563], [5.122, 10.415, 15.423], [7.104, 9.809, 19.793], [5.32, 6.154, 21.757], [8.488, 7.138, 18.414], [7.066, 8.925, 23.522], [0.33, 7.717, 19.046], [7.069, 3.676, 23.524], [8.502, 9.57, 17.533], [0.066, 3.676, 23.521], [0.069, 5.044, 22.047], [8.82, 7.629, 23.151], [8.82, 6.156, 21.76], [0.003, 10.074, 19.96], [5.084, 3.512, 19.387], [0.671, 9.878, 14.169], [9.35, 2.648, 15.733], [7.665, 8.806, 14.647], [2.879, 6.976, 16.243], [4.584, 3.754, 15.028], [3.581, 4.759, 19.983]]}, "structure_after_r2SCAN": {"cell_angstrom": [10.5, 10.5, 29.0], "elements": "O O O O O O Si O Si Si Si O O O O O Si Si Si O O O O O O Si Si Si O O O Si O O O O Si O O O O Si O O O O Si Si O O Si Si O O Si O O O O O Si Si Si Si O O O Si O O O Si O O Hf O O Hf Hf Hf O O O Hf O O O O Hf O O O Hf O O Hf O O O O Hf O Hf O O Hf O O O O O O Hf Hf Hf O Hf Hf O O O Hf Hf O Hf O O O Hf O Hf O O O O O O O O Hf Hf O O Hf Cs Cs O Cs Cs O", "tags": "010001100100101110101101100111011110100001101111011100001100000110101010222211121121122122122121222111221222211122111111122211121211212121222211111111", "positions_angstrom": [[2.609, 7.785, 8.461], [7.26, 4.806, 11.384], [5.663, 5.964, 8.678], [4.306, 8.141, 6.513], [8.296, 1.01, 6.349], [7.557, 7.408, 12.435], [8.108, 0.331, 11.153], [8.242, 5.737, 7.673], [5.286, 4.387, 8.612], [10.016, 4.289, 11.956], [10.488, 8.053, 6.627], [6.395, 3.799, 7.602], [3.489, 3.123, 11.931], [2.153, 3.563, 5.893], [5.258, 3.668, 10.043], [1.292, 9.721, 9.619], [2.406, 4.322, 11.661], [8.825, 5.439, 6.186], [1.285, 8.123, 9.318], [3.838, 4.085, 7.95], [4.886, 1.145, 10.508], [2.946, 5.784, 12.029], [0.274, 1.742, 6.182], [7.825, 1.933, 10.997], [3.89, 8.539, 14.734], [6.728, 1.001, 6.68], [0.624, 3.317, 6.427], [3.998, 9.151, 13.208], [7.839, 6.881, 9.93], [9.692, 0.133, 10.878], [6.477, 1.127, 8.307], [5.754, 0.24, 9.444], [1.018, 4.033, 12.516], [7.031, 10.07, 10.206], [5.999, 2.826, 12.406], [6.797, 8.0, 7.697], [0.789, 3.364, 9.529], [1.538, 8.068, 6.109], [9.853, 0.628, 8.377], [2.889, 5.972, 6.437], [6.051, 10.086, 6.256], [2.006, 7.18, 12.158], [1.102, 1.802, 9.846], [4.785, 4.361, 5.533], [3.699, 0.225, 13.57], [2.019, 4.242, 10.095], [4.862, 2.624, 11.209], [0.256, 0.433, 9.69], [9.567, 6.902, 5.889], [9.975, 3.764, 10.403], [6.988, 8.807, 13.05], [8.036, 6.262, 11.406], [9.976, 4.324, 5.857], [4.895, 9.647, 8.577], [7.15, 6.618, 8.49], [6.222, 2.207, 5.696], [1.14, 7.135, 13.45], [1.224, 7.299, 10.691], [7.487, 4.775, 5.424], [0.604, 3.731, 7.981], [3.409, 4.463, 6.416], [5.507, 8.925, 7.259], [6.265, 3.812, 5.982], [7.497, 3.263, 11.885], [3.022, 8.462, 12.127], [0.049, 7.833, 8.278], [8.866, 3.429, 12.794], [2.859, 7.511, 6.877], [9.529, 5.833, 11.894], [9.984, 9.557, 6.278], [7.887, 10.12, 12.602], [9.77, 0.587, 6.77], [7.205, 3.611, 21.682], [0.212, 8.862, 21.689], [5.456, 10.275, 22.168], [1.956, 1.216, 23.696], [7.333, 4.583, 17.941], [5.459, 0.515, 18.192], [0.218, 9.062, 19.517], [3.707, 2.362, 23.27], [6.679, 1.891, 18.678], [2.211, 1.014, 16.161], [1.961, 8.907, 23.648], [7.48, 3.402, 19.599], [5.605, 6.469, 16.313], [0.209, 6.14, 21.88], [5.458, 6.466, 23.692], [0.374, 10.215, 17.913], [5.457, 5.025, 22.166], [0.208, 3.612, 21.685], [5.452, 4.465, 19.967], [3.71, 3.609, 21.683], [1.957, 10.274, 22.171], [5.48, 8.983, 12.55], [7.207, 8.86, 21.686], [6.926, 7.905, 16.41], [-1.541, 6.466, 23.694], [3.706, 0.888, 21.882], [5.458, 1.217, 23.692], [3.613, 9.731, 17.738], [0.207, 3.864, 19.495], [-1.267, 2.532, 19.359], [7.206, 2.363, 23.267], [1.959, 3.657, 23.642], [-0.067, 4.926, 17.838], [0.21, 7.611, 23.272], [0.208, 0.889, 21.881], [-1.543, 1.217, 23.694], [1.959, 6.464, 23.692], [5.285, 0.849, 16.205], [3.939, 4.399, 17.763], [1.604, 2.61, 18.754], [-1.542, 10.276, 22.17], [1.958, 5.025, 22.166], [7.426, 8.804, 19.574], [1.722, 7.798, 19.154], [3.46, 8.606, 19.543], [2.047, 0.782, 18.152], [8.922, 5.008, 20.063], [3.914, 1.626, 18.92], [8.654, 7.045, 16.404], [3.708, 7.612, 23.268], [0.208, 2.362, 23.27], [-1.543, 8.908, 23.645], [5.462, 5.653, 18.154], [1.992, 10.233, 20.039], [4.425, 7.039, 19.08], [7.207, 0.886, 21.88], [8.833, 6.032, 18.14], [3.706, 8.86, 21.683], [3.714, 10.419, 15.577], [5.505, 9.793, 19.934], [3.708, 6.137, 21.877], [6.97, 7.1, 18.543], [5.455, 8.908, 23.642], [-1.233, 7.708, 19.201], [5.458, 3.659, 23.644], [6.965, 9.555, 17.697], [-1.545, 3.659, 23.641], [-1.543, 5.027, 22.167], [7.208, 7.612, 23.271], [7.208, 6.139, 21.88], [-1.604, 10.06, 20.079], [3.51, 3.541, 19.476], [-0.162, 9.242, 14.479], [8.889, 1.704, 16.581], [7.119, 8.786, 14.643], [2.055, 6.499, 16.306], [4.446, 3.583, 14.97], [2.003, 4.758, 20.097]]}, "run_times": ["melt and quench of 2 cells with the learned potential PET-MAD, 64 runs (150 atoms): 2,106 to 4,467 s each on 4 vCPUs (AMD EPYC, Intel Xeon).", "r²SCAN relaxation, 127 runs (150 atoms): 109 to 1,030 s each on 16 vCPUs (AMD EPYC, Intel Xeon).", "HSE06 single point, 4 runs (150 atoms): 405 to 669 s each on 16 vCPUs (AMD EPYC, Intel Xeon)."]}